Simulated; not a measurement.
{"formula": "RuC3O3Br2", "space_group": "C2/m", "property": "Bader charges", "method": {"name": "r²SCAN+rVV10, with Bader's analysis of the density", "program": "our DFT code", "known_error": "In our tests on over 100 crystals, our DFT code's and VASP's mean charges of an element differed by 0.01 e in the median, and by about 0.3 e at most, in perchlorates, where our DFT code's match a calculation with all the electrons."}, "notes": ["Sites are numbered by element in the order of the structure's list, and are given only where an element's atoms differ by 0.05 e or more.", "A Bader charge is not an oxidation state: in a salt it's usually smaller, and in an alloy it also counts how the atoms share the space.", "Our own script averages the atoms' charges, and gives any maximum of the density on a bond between two like atoms of a non-metal or metalloid to those atoms.", "The remaining notes are on the crystal's structure and ground state.", "In a crystal of molecules, the gap in r²SCAN+rVV10 was typically 35 to 45% narrower than by G₀W₀ in our tests."], "structure": {"cell": {"a": 10.514, "b": 7.354, "c": 9.212, "beta": 107.31}, "sites": [["Ru", "4i", 0.0645, 0, 0.2154], ["C", "4i", 0.2438, 0, 0.209], ["C", "8j", 0.0963, 0.1873, 0.3606], ["O", "4i", 0.353, 0, 0.2139], ["O", "8j", 0.112, 0.3045, 0.4445], ["Br", "4g", 0, 0.2401, 0], ["Br", "4i", 0.1758, 0, 0.7708]], "relaxed_in": "r²SCAN+rVV10", "starting_structure": "a calculated one from the Materials Project"}, "values": {"mean_charges_e": {"Ru": 1.02, "C": 1.11, "O": -1.16, "Br": -0.44}, "charges_of_unlike_sites_e": {"Br1": -0.38, "Br2": -0.51}, "mean_basin_volumes_Å3": {"Ru": 13.5, "C": 9.5, "O": 18.6, "Br": 35.7}}, "ground_state": {"method": "r²SCAN+rVV10", "program": "our DFT code", "energy_above_hull_meV_per_atom": 48, "magnetic_order": "none"}, "run_times": {"this_property": ["Our DFT code, r²SCAN+rVV10 single point with Bader charges (18 atoms, 128 k-points): 20 s on 16 vCPUs (Intel Xeon)."]}}